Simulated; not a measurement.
{"series": "A molecule parts over two of the surface's atoms (the proton's relay: none; the surface: Mo(110), with half a layer of O in threefold hollows (2×1); the atoms to which its halves are drawn: Mo and O)", "what_changes": "the etchant", "about": "These values are gathered from the members' own records, and the series may have further members that aren't given here. A pair of members is compared in the methods that have both. The methods disagree on it if two put it in opposite orders, each by more than any stated margin, and it's otherwise too close to tell if one is within that margin. Signs are counted likewise. A percentage is null where the mean size is within the margin. Agreement between methods doesn't show that they're right.", "quantities": [{"quantity": "the adsorption energy, in eV", "methods_and_checks": ["Plane-wave PAW DFT on slabs in the DFT code, with no zero-point terms. A learned potential proposed the structures, r²SCAN+rVV10 converged them, and any other method is a single point on those. This sort of step hasn't been checked against measurements. Where 17 saddles from the same search were set against experiments, mostly for small molecules on silicon and metals, r²SCAN+rVV10's energy from the gas was off by 0.38 eV on average (70% of their mean size), and too low in 16. In a related check of 14 measured bonds of H, O, Cl and I atoms to metals, r²SCAN+rVV10 overbound by a mean 12% (28% in the four with a halogen), where RPBE erred by 5%. RPBE has no dispersion term, so can put a state that dispersion binds, as it does a large adsorbed molecule, far too high. The methods' agreement is therefore also counted without it."], "members": [{"member": "HBr", "note": "Its own record lists a doubt.", "rev-vdW-DF2": -0.41, "RPBE": 0.15}, {"member": "HCl", "note": "Its own record lists a doubt.", "r²SCAN+rVV10": -0.42, "rev-vdW-DF2": -0.34, "RPBE": 0.14}, {"member": "HF", "note": "Its own record lists a doubt.", "r²SCAN+rVV10": -0.51, "rev-vdW-DF2": -0.39, "RPBE": -0.02}]}, {"quantity": "the reaction energy, in eV", "methods_and_checks": ["Plane-wave PAW DFT on slabs in the DFT code, with no zero-point terms. A learned potential proposed the structures, r²SCAN+rVV10 converged them, and any other method is a single point on those. This sort of step hasn't been checked against measurements. Where 17 saddles from the same search were set against experiments, mostly for small molecules on silicon and metals, r²SCAN+rVV10's energy from the gas was off by 0.38 eV on average (70% of their mean size), and too low in 16. In a related check of 14 measured bonds of H, O, Cl and I atoms to metals, r²SCAN+rVV10 overbound by a mean 12% (28% in the four with a halogen), where RPBE erred by 5%. RPBE has no dispersion term, so can put a state that dispersion binds, as it does a large adsorbed molecule, far too high. The methods' agreement is therefore also counted without it."], "members": [{"member": "HBr", "note": "Its own record lists a doubt. Its path ends as Br (on 3 Mo) + H (on 1 O).", "r²SCAN+rVV10": -1.68, "rev-vdW-DF2": -1.43, "RPBE": -0.69}, {"member": "HCl", "note": "Its own record lists a doubt. Its path ends as Cl (on 3 Mo) + H (on 1 O).", "r²SCAN+rVV10": -1.54, "rev-vdW-DF2": -1.31, "RPBE": -0.59}, {"member": "HF", "note": "Its own record lists a doubt. Its path ends as F (on 2 Mo) + H (on 1 O).", "r²SCAN+rVV10": -1.07, "rev-vdW-DF2": -0.83, "RPBE": -0.33}], "agreement": {"margin": 0.03, "all methods but RPBE": {"on_each_member's_sign": {"agree": 3, "disagree": 0}, "on_each_pair's_order": {"agree": 3, "disagree": 0}}, "all methods": {"on_each_member's_sign": {"agree": 3, "disagree": 0}, "on_each_pair's_order": {"agree": 3, "disagree": 0}}, "rev-vdW-DF2 against r²SCAN+rVV10": {"on_each_member's_sign": {"agree": 3, "disagree": 0}, "on_each_pair's_order": {"agree": 3, "disagree": 0}, "mean_difference": 0.24, "mean_absolute_difference_as_percent_of_the_mean_size": 16.8, "mean_absolute_difference_in_changes_between_members_as_percent_of_their_mean_size": 3.3}, "RPBE against r²SCAN+rVV10": {"on_each_member's_sign": {"agree": 3, "disagree": 0}, "on_each_pair's_order": {"agree": 3, "disagree": 0}, "mean_difference": 0.893, "mean_absolute_difference_as_percent_of_the_mean_size": 62.5, "mean_absolute_difference_in_changes_between_members_as_percent_of_their_mean_size": 41.0}}}]}